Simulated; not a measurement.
{"formula": "V2Pt9In", "space_group": "P4/mmm", "property": "electric field gradients and quadrupole couplings", "method": {"name": "r²SCAN", "program": "dft", "known_error": "These runs use the DFT code's usual PAW data, as the ground state did."}, "notes": ["The gradients are for atoms at rest. Vzz is the tensor's principal value of largest size. A coupling is the size of eQVzz/h, for the isotope's tabulated quadrupole moment Q (Stone, IAEA, INDC(NDS)-0833, 2021). A site's number counts its element's sites in the structure's order.", "Spin–orbit coupling is left out, which can move the gradients at and beside Pt and In. In our tests it moved some heavy elements' by next to nothing, and Bi's in Bi₂Se₃ by over half.", "The gradients are those of the magnetic state, whose order, uneven filling of the orbitals or slight distortion can give a site a gradient or an asymmetry that the structure's symmetry forbids. Where it makes a site's atoms differ, the largest is given. An NQR line leaves out the hyperfine field of that order, which would split it.", "The remaining notes are on the crystal's structure and ground state.", "r²SCAN can give a metal moments that are too large, or that the real one lacks, and can choose the wrong order."], "caution": "Some of these results are doubtful; see the notes after them.", "values": {"sites": {"V": {"Vzz_1e21_V_per_m2": -3.39, "asymmetry": 0.0, "isotope": "51V", "quadrupole_coupling_size_MHz": 4.26, "highest_NQR_line_MHz": 0.913}, "Pt1": {"Vzz_1e21_V_per_m2": -10.2, "asymmetry": 0.0, "Vzz_axis": "along c"}, "Pt2": {"Vzz_1e21_V_per_m2": -4.9, "asymmetry": 0.19, "Vzz_axis": "at right angles to c"}, "Pt3": {"Vzz_1e21_V_per_m2": -7.36, "asymmetry": 0.0, "Vzz_axis": "along c"}, "Pt4": {"Vzz_1e21_V_per_m2": -10.6, "asymmetry": 0.13, "Vzz_axis": "at right angles to c"}, "In": {"Vzz_1e21_V_per_m2": 3.03, "asymmetry": 0.0, "isotope": "115In", "quadrupole_coupling_size_MHz": 56.6, "highest_NQR_line_MHz": 9.44}}}, "structure": {"cell": {"a": 3.923, "c": 11.885}, "sites": [["V", "2g", 0, 0, 0.3331], ["Pt", "1c", 0.5, 0.5, 0], ["Pt", "2e", 0, 0.5, 0.5], ["Pt", "2h", 0.5, 0.5, 0.3383], ["Pt", "4i", 0, 0.5, 0.1779], ["In", "1a", 0, 0, 0]], "relaxed_in": "r²SCAN", "starting_structure": "a calculated one from the Alexandria database"}, "ground_state": {"method": "r²SCAN", "program": "dft", "energy_above_hull_meV_per_atom": 2, "magnetic_order": "antiferromagnetic"}, "notes_on_the_results": {"notes": ["By Löwdin's projections in the DFT code, Pt1's d orbitals hold 9.08 electrons, and dxy + dx²−y² − (dxz + dyz)/2 − dz² is +0.04, with z along the axis of Vzz; Pt3's d orbitals hold 8.94 electrons, and dxy + dx²−y² − (dxz + dyz)/2 − dz² is +0.01, with z along the axis of Vzz; Pt4's d orbitals hold 8.98 electrons, and dxy + dx²−y² − (dxz + dyz)/2 − dz² is +0.02, with z along the axis of Vzz. These counts move charge from anions to cations, so they compare only between sites with like neighbours, and to about 0.03 electron. A positive imbalance makes Vzz more positive, but uneven p orbitals, which aren't counted, often outweigh it.", "The gradient at Pt1, Pt2, Pt3 and Pt4 is what is left of large parts that cancel.", "At V and In, a coarser mesh of k-points may change the gradient by up to a quarter, or by 0.04 × 10²¹ V/m² where it is small.", "We haven't compared a gradient at Pt1, Pt2, Pt3 and Pt4 with measurement, so the known error doesn't cover it."]}, "run_times": {"this_property": ["r²SCAN single point with electric field gradients (24 atoms, 512 k-points, spin-polarised): 2.2 min on 16 vCPUs (Intel Xeon).", "r²SCAN single point with electric field gradients on a coarser k-mesh as a check (24 atoms, 324 k-points, spin-polarised): 1.8 min on 16 vCPUs (Intel Xeon).", "r²SCAN single point (24 atoms, 324 k-points, spin-polarised): 66 s on 16 vCPUs (AMD EPYC).", "Together these used 82 vCPU-minutes."]}}